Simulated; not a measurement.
{"formula": "Cu15Zn", "space_group": "P4/mmm", "property": "orbital make-up of the electronic states", "method": {"name": "r²SCAN, with Löwdin's projections of the states", "program": "our DFT code", "known_error": "In our tests on 61 crystals, our DFT code and VASP agreed within 0.05 eV on a centre and 1 point on a share nine times in ten, but another choice of orbitals often changes a share by 10 to 60% of itself, and typically moves a centre by 0.1 eV, or by 0.3 for an early metal's d and 0.7 for a metal's p."}, "notes": ["Our DFT code projects the states on free atoms' orbitals, made orthogonal by Löwdin's method, and our own script averages over energy, so counts and shares are approximate.", "A shell's centre is the mean energy of the middle 80% of its filled states, over all its element's atoms, and its marks are the means around their 10% and 90% points. Its count includes its share of the bonds, so a formally empty shell has one too.", "In our tests against measurement (in arXiv:1505.05245 and arXiv:2007.11150), r²SCAN put the d states of Zn and Cd 1.6 to 3.2 eV too high.", "Energies are from the Fermi level, and states are counted down to −12 eV, or −17 for Zn 3d. A shell may have gaps between its marks, so its centre is a mean and needn't be a level. Weight in a distant band can pull a mark far out, and the centre too.", "Densities of states are of both spins, and are converged to about 5%, except beside narrow peaks and in dips. Those at the Fermi level are averaged over about 0.1 eV, so beside a steep edge they take in its tail."], "caution": "Some of these results are doubtful; see the notes after them.", "values": {"filled_shells": {"Cu 3d": {"electrons_per_atom": 9.8, "centre_eV": -3.08, "lower_mark_eV": -4.6, "upper_mark_eV": -1.8}, "Zn 3d": {"electrons_per_atom": 10.0, "centre_eV": -7.74, "lower_mark_eV": -7.9, "upper_mark_eV": -7.0}}, "states_at_the_fermi_level_per_eV_per_atom": 0.29, "mean_states_per_eV_per_atom_in_ranges_from_the_fermi_level": {"−1.5 to 0 eV": 0.33, "−0.3 to 0 eV": 0.3, "0 to 0.3 eV": 0.29, "0 to 1.5 eV": 0.26}, "shares_at_the_fermi_level_percent": {"Cu 3d": 32, "the rest": 68}, "states_at_the_fermi_level_per_eV_per_atom_of_its_element": {"Cu 3d": 0.096, "Zn 3d": 0.007}}, "structure": {"cell": {"a": 3.588, "c": 14.367}, "sites": [["Cu", "1a", 0, 0, 0], ["Cu", "1b", 0, 0, 0.5], ["Cu", "1c", 0.5, 0.5, 0], ["Cu", "2g", 0, 0, 0.2481], ["Cu", "2h", 0.5, 0.5, 0.2475], ["Cu", "4i", 0, 0.5, 0.1239], ["Cu", "4i", 0, 0.5, 0.3721], ["Zn", "1d", 0.5, 0.5, 0.5]], "relaxed_in": "r²SCAN", "starting_structure": "a guess, made by putting other elements into another crystal's structure, and relaxing or resizing it with learned potentials"}, "ground_state": {"method": "r²SCAN", "program": "our DFT code", "energy_above_hull_meV_per_atom": 1, "magnetic_order": "none"}, "notes_on_the_results": {"notes": ["Within 1.5 eV of the Fermi level the density of states, per eV and atom and averaged over about 0.1 eV, is highest (0.56) at the lower end of that range. Within 1.5 eV of the Fermi level it is lowest (0.24) at +0.75 eV.", "The rest of the states lies in shells that aren't named, such as most elements' outer s, or in no orbital, as between the atoms. At the Fermi level it is so large that the named shells are a poor description. Most metals' empty p shells aren't projected on, so their neighbours' counts and shares take in part of that weight.", "The remaining notes are on the crystal's structure and ground state.", "An estimate puts this formula's other structure higher. It rests on a stored DFT result in our DFT code's r²SCAN+rVV10, shifted by a fit to the scale of our DFT code's r²SCAN. Only the shift depends on a structure that a learned potential relaxed."]}, "run_times": {"this_property": ["Our DFT code, r²SCAN single point with density of states (16 atoms, 300 k-points, 1,620-point k-mesh for the density of states): 53 s on 16 vCPUs (Intel Xeon)."]}}